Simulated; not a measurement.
{"step": "IrCp(CO)2* → Ir(cyclo[CCHCHCHCH])(CO)2* + H*", "abbreviations": {"Cp": "cyclopentadienyl, C5H5"}, "face": "Ir(100)", "about": "Part of a network of reactions for the thermal atomic layer deposition of Ir on itself. The slab was cut from the crystal at rev-vdW-DF2's lattice (a = 3.859 Å), and is 7.7 Å thick, with its lowest 60% of atoms held. In rev-vdW-DF2 its surface energy is 22% above that of the lowest face that was tried, (111). In rev-vdW-DF2's tests of this slab with Cl, CO and an adatom, a finer k-mesh than the energies' moved an energy of adsorption by up to 0.009 eV (0.5%), a wider cell (where the site was the same) by 0.02 eV (0.9%), and more held layers by 0.06 eV (3.3%), where the percentages are of those energies' mean size. This face is as it was cut. A real clean Ir(100) takes on a denser, nearly hexagonal top layer, which many adsorbates undo, and which wasn't calculated.", "method": "Plane-wave PAW DFT in our DFT code. rev-vdW-DF2 made the structures and vibrations, from starts that learned potentials proposed, and r²SCAN+rVV10, optB88-vdW and RPBE are single points on those structures. optB88-vdW is close kin to rev-vdW-DF2, so their agreement shows little, and RPBE has no dispersion, so it binds large fragments too weakly. A star marks what is adsorbed. Each fragment is alone in its cell on a clean face, where a film that grows is crowded and rough. Energies are electronic, with no zero-point energy unless they say so. The slab is Ir125, with its lowest 75 atoms held, in a cell of 1.86 nm² by 25 Å, with a dipole correction. Its k-mesh is 2×2 shifted for structures and 3×3 shifted for energies, which are extrapolated from a Gaussian smearing of 0.2 eV. Each energy had a search for lower electronic states. rev-vdW-DF2's also tested for a magnet, and the other methods have spin only where it found one. Wavenumbers are with the slab held still, so by the reduced mass the stretch of a bond to one of its atoms is too low, by up to about half where that atom is much the lighter. Reactants and products are each at their lowest found, and apart, from runs that aren't among those timed here. For a metal complex that any cycle doses, a whole silane, H2, O2, O3 and N2O, that is only among the forms in which it lands from the gas. Free molecules and solids were relaxed in rev-vdW-DF2 too, in cells and meshes of their own, and each method has one cutoff for them and the slab. Atoms count as bonded within 1.22 times the sum of their covalent radii plus 0.1 Å, and hollows of different stacking aren't told apart.", "search": "The learned potential PET-MAD began 18 scans and 40 guesses with the bonds half made, and refined the lowest, which it also tried at 24 other places. Another learned potential climbed from 32 copies of the lowest tops. DFT tried 3 of the lowest paths, and a lower one may exist. Moves between sites and conformers are taken to be faster than the step. One calculator jumped between all these structures, which is the likely cause of any warning on its trajectory's energy.", "known_errors": ["Against 15 barriers of small molecules on Ru, Rh, Ir and NiAl, derived from measurements (three are those of functionals that match molecular beams, one of them RPBE), the mean absolute error was 0.41 eV (46% of the mean size) in rev-vdW-DF2, 0.50 (55%) in r²SCAN+rVV10, 0.35 (39%) in optB88-vdW and 0.16 (18%) in RPBE. On average rev-vdW-DF2 put the 7 from the gas 0.56 eV (77%) too low, the 5 splittings on the surface 0.29 eV (31%) too low and the 3 recombinations 0.28 eV (22%) too high. In rev-vdW-DF2, 29 differences between them of over 0.2 eV (0.87 on average) were 58% off, and 86% had the right sign. So rev-vdW-DF2 missed our pass mark (0.2 eV and 25%, with differences under 50% off and 85% right in sign). RPBE met it. Trends between faces are barely tested. No measured case had a halogen, a precursor or a large ligand, or was on Mo or a silicide.", "In all 26 whole reactions that were checked against tabulated enthalpies (of metal halides, carbonyls and RuO₄), all four methods put the way from the gaseous precursor to the film too far uphill, by a mean 1.6 to 1.9 eV a molecule (47% to 57% of the mean size). Their spread doesn't show this error, and how it's shared among the steps is unknown.", "A random 162 steps were searched again on PET-MAD alone, about three times as hard and from another seed. In rev-vdW-DF2 its top was over 0.1 eV lower (about 14% of a typical barrier) in 24, and that much higher in 11. Only 10 of the lower ones were converged saddles that lead to the products, and those were at most 0.5 eV lower.", "As a test of the program alone, VASP made r²SCAN+rVV10 single points on the same structures for 1099 steps of smaller fragments without spin. Its barriers differed from our DFT code's by a mean 0.004 eV (0.6% of their mean size), and by at most 0.03."], "outcome": "The top is a saddle that was converged on DFT's forces, with a negative curvature along its mode. DFT relaxations from its two sides gave the structures before and after it. Those could stop at 0.05 eV/Å, so either may be a shelf and no true minimum.", "top_above_the_reactants_eV": {"rev-vdW-DF2": 0.69, "r²SCAN+rVV10": 0.6, "optB88-vdW": 0.77, "RPBE": 0.7, "range": "0.17 eV, 25% of their mean size (0.17 eV without RPBE)"}, "top_above_the_free_molecule_eV": {"rev-vdW-DF2": -4.01, "r²SCAN+rVV10": -4.68, "optB88-vdW": -3.76, "RPBE": -1.79, "range": "2.89 eV, 81% of their mean size (0.92 eV without RPBE)", "signs": "agree"}, "reaction_energy_eV": {"rev-vdW-DF2": -0.59, "r²SCAN+rVV10": -0.71, "optB88-vdW": -0.55, "RPBE": -0.56, "range": "0.16 eV, 27% of their mean size (0.16 eV without RPBE)", "signs": "agree"}, "rates": {"about": "By transition-state theory, at kT/h over the highest in free energy of the top and the two sides, with no tunnelling, diffusion or count of equivalent paths. Where two fragments meet, a constant is per site, and is to be multiplied by both coverages. The adsorbate's atoms vibrate harmonically on a rigid slab, with imaginary modes and those under 50 cm⁻¹ raised to that, which understates the entropy of what is loosely bound.", "°C": [200, 300, 400], "forward": {"rev-vdW-DF2_zero_point_change_to_the_top_eV": -0.12, "rev-vdW-DF2_prefactor_over_the_top_at_300_°C_per_s": "6.9e+12", "log10_rate_constant_per_s": {"rev-vdW-DF2": [6.8, 7.9, 8.7], "r²SCAN+rVV10": [7.7, 8.6, 9.3], "optB88-vdW": [5.9, 7.2, 8.1], "RPBE": [6.7, 7.8, 8.6], "range": [1.8, 1.4, 1.2], "range_without_RPBE": [1.8, 1.4, 1.2]}}, "backward": {"rev-vdW-DF2_zero_point_change_to_the_top_eV": 0.02, "rev-vdW-DF2_prefactor_over_the_top_at_300_°C_per_s": "2.7e+12", "log10_rate_constant_per_s": {"rev-vdW-DF2": [-1.4, 1.0, 2.7], "r²SCAN+rVV10": [-1.8, 0.7, 2.5], "optB88-vdW": [-1.8, 0.7, 2.5], "RPBE": [-1.1, 1.2, 2.9], "range": [0.7, 0.5, 0.4], "range_without_RPBE": [0.4, 0.3, 0.2]}}, "from_the_gas": {"about": "Of an ideal gas that is trapped at every collision, and then either leaves or takes this step, on 15 sites a nm².", "collisions_per_site_and_s_at_10_Pa": [4600.0, 4100.0, 3800.0], "log10_chance_per_collision": {"rev-vdW-DF2": [0.0, 0.0, 0.0], "r²SCAN+rVV10": [0.0, 0.0, 0.0], "optB88-vdW": [0.0, 0.0, 0.0], "RPBE": [0.0, 0.0, 0.0], "range": [0.0, 0.0, 0.0], "range_without_RPBE": [0.0, 0.0, 0.0]}}}, "in_rev-vdW-DF2": {"apart": {"IrCp(CO)2*": "Ir to 4 Ir; C to 1 Ir (×5)", "Ir(cyclo[CCHCHCHCH])(CO)2*": "Ir to 4 Ir; C to 1 Ir (×6)", "H*": "H to 2 Ir"}, "along_the_path": {"before": {"eV_against_the_top_on_the_structures_mesh": -0.01, "parting_C10–H11_Å": 1.24, "bonded": "Ir to 4 Ir; C to 1 Ir (×3); C to 2 Ir; H to 1 Ir"}, "top": {"eV_against_the_top_on_the_structures_mesh": 0.0, "parting_C10–H11_Å": 1.37, "bonded": "Ir to 4 Ir; C to 1 Ir (×3); C to 2 Ir; H to 1 Ir"}, "after": {"eV_against_the_top_on_the_structures_mesh": -0.71, "parting_C10–H11_Å": 2.75, "bonded": "Ir to 4 Ir; C to 1 Ir (×3); C to 2 Ir; H to 2 Ir"}}, "at_the_top": {"bonds_to_the_slab_Å": {"Ir1–Ir(s)": [2.61, 2.71, 2.79, 2.85], "C2–Ir(s)": [2.29], "C8–Ir(s)": [2.22], "C10–Ir(s)": [2.1, 2.16], "H11–Ir(s)": [1.69], "C12–Ir(s)": [2.0]}, "own_bonds_Å": {"Ir1–C4": 2.2, "C2–C4": 1.46, "Ir1–C6": 2.15, "C4–C6": 1.45, "C6–C8": 1.5, "C2–C10": 1.45, "C8–C10": 1.51, "C10–H11": 1.37, "Ir1–C12": 2.09, "C12–O13": 1.18, "Ir1–C14": 1.85, "C14–O15": 1.16}, "bader_charge_e": -0.2, "bader_charges_e": {"Ir1": 0.4, "C2": -0.07, "C4": -0.08, "C6": -0.08, "C8": -0.12, "C10": -0.22, "C12": 0.83, "O13": -1.08, "C14": 0.97, "O15": -1.09}, "work_function_eV": {"clean": 5.81, "with_it": 5.3}, "d_band_centre_of_the_bonded_atoms_when_clean_eV": -2.03, "largest_move_of_a_slab_atom_Å": 0.23, "wavenumbers_cm-1": "432i 51 68 70 84 99 138 139 218 248 289 324 375 385 416 426 437 483 506 517 564 587 609 756 781 801 839 878 925 950 960 1000 1038 1137 1173 1264 1293 1341 1814 1843 2003 2752 3097 3101 3115", "structure_Å": "Ir1 0.00 0.00 1.99; C2 2.24 1.80 2.39; H3 2.41 2.86 2.58; C4 1.49 0.94 3.31; H5 1.08 1.30 4.25; C6 1.84 -0.43 3.02; H7 1.77 -1.25 3.74; C8 2.85 -0.47 1.91; H9 3.74 -1.10 2.15; C10 3.13 0.98 1.60; H11 4.42 1.40 1.79; C12 -1.20 1.70 2.12; O13 -1.59 2.36 3.01; C14 -1.02 -1.01 3.17; O15 -1.66 -1.65 3.89; Ir(s) -1.10 -1.26 -0.01; Ir(s) -1.15 1.59 0.12; Ir(s) 1.71 -1.22 0.15; Ir(s) 1.58 1.56 0.21; Ir(s) 4.50 1.53 0.10"}}, "notes": ["Whatever has over nine atoms other than H is in a wider cell than the rest. Each energy is taken against its own cell's clean slab."], "doubts": ["Some of these results are doubtful; see the notes after them."], "notes_on_the_results": {"doubts": ["IrCp(CO)2* has a ring that lies on the slab, and holds its Ir by only one carbon, so it's well on the way to splitting.", "Ir(cyclo[CCHCHCHCH])(CO)2* has a ring that lies on the slab, and holds its Ir by only one carbon, so it's well on the way to splitting.", "On PET-MAD the molecule broke as it landed in 70 of 112 tries, so it probably also has a faster way to split than this one."]}, "run_times": ["a search for a fragment's poses with the learned potential PET-MAD (140 atoms): 2,333 s on 16 vCPUs (AMD EPYC).", "a search for a step's saddles with the learned potential PET-MAD (140 atoms): 1,347 s on 16 vCPUs (AMD EPYC).", "rev-vdW-DF2 search for a saddle and its ends in our DFT code, with the learned potential PET-MAD choosing the steps (140 atoms): 2,308 s on 16 vCPUs (AMD EPYC).", "rev-vdW-DF2 relaxation of a slab in our DFT code (125 atoms): 186 s on 16 vCPUs (Intel Xeon).", "a run of our DFT code that needed more memory, 2 runs (125 to 140 atoms): 450 to 875 s each on 16 vCPUs (Intel Xeon).", "rev-vdW-DF2 single point on a slab in our DFT code, with a search for lower electronic states, 2 runs (125 to 140 atoms): 863 to 1,455 s each on 32 vCPUs (Intel Xeon).", "r²SCAN+rVV10 single point on a slab in our DFT code, with a search for lower electronic states, 2 runs (125 to 140 atoms): 405 to 562 s each on 16 vCPUs (AMD EPYC).", "optB88-vdW single point on a slab in our DFT code, with a search for lower electronic states, 2 runs (125 to 140 atoms): 155 to 212 s each on 16 vCPUs (AMD EPYC).", "RPBE single point on a slab in our DFT code, with a search for lower electronic states, 2 runs (125 to 140 atoms): 177 to 231 s each on 16 vCPUs (AMD EPYC, Intel Xeon).", "rev-vdW-DF2 single point on a slab in our DFT code, with a search for lower electronic states (125 atoms): 291 s on 16 vCPUs (Intel Xeon).", "searches for saddles and their ends with a learned potential, and not DFT (140 atoms): 21 s on one shared H100.", "rev-vdW-DF2 force constants of an adsorbate by finite differences in our DFT code, 3 runs (140 atoms): 2,813 to 4,464 s each on 16 vCPUs (Intel Xeon)."]}